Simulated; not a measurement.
{"property": "core-level binding energies and their shifts (XPS)", "surface": "bare Rh(111)", "species": "Br (bromine atom), adsorbed whole. It is bonded to 3 Rh of the surface, in a hollow with no atom of the next layer beneath it.", "structure_from": "r²SCAN+rVV10 in our DFT code relaxed it, after a search with a learned potential. It's the lowest structure found in which the adsorbate stays whole, and its reactions, which may lead lower, weren't searched for. In that functional it lies at -3.62 eV from the clean slab and the free adsorbate.", "series": ["Core levels after adsorption of single atoms on bare Rh(111), changing the element", "Core levels after adsorption of Br on the close-packed faces of bare metals, changing the metal"], "slab": "The slab was cut from the bulk crystal, with 4 atomic layers. The lowest 2 are held at the bulk's places. Here its cell has 64 Rh and Br in all, on 0.99 nm², which makes 1.01 of the added species per nm².", "definition": "A binding energy is the energy that takes one electron out of that atom's core shell, with the other electrons relaxed and the nuclei held, as in the main line of an X-ray photoelectron spectrum (XPS). It counts from the Fermi level. For a shift from a gas, the clean face's work function is added. A shift is this line less the other, so that a positive one is a higher binding energy. Its initial-state part is the change in the depth of the shell's Kohn–Sham level without a hole, and its final-state part is the rest, which is negative where the hole is better screened. Satellites, multiplets and vibrations are left out.", "method": "Plane-wave PAW DFT in VASP 6.6.1, in r²SCAN, RPBE and PBEsol, all on that one structure, with a cutoff of 450 eV, real-space projectors, Gaussian smearing of 0.15 eV, a Γ-centred 3×3 mesh, and the Coulomb kernel cut off across the vacuum. The PAW files are Rh and Br_GW. Each energy is the difference of two self-consistent total energies, with and without the hole (ΔSCF). The hole is spherical and has no spin, and the rest of the core is frozen. The runs have no spin. The electron goes to the Fermi level. Our own classical correction, for a charge and its mirror image with the calculated dipole, takes out the repulsion of the hole's periodic images. Charges are Bader's, from critic2, and count the hole's own. They're only a rough guide to a shift, since a hole makes its atom's basin swell, and the border between two atoms of one element moves easily. So a species' gain of Bader electrons overstates what the hole draws from the slab, most of all where its atom is bonded to the surface. A bond here is a distance within about 0.4 Å of the sum of two covalent radii.", "scale": "The calculation gives only differences, so each functional is made to match one measured line of each element, which no shift depends on: Br 3d5/2 at 77.36 eV in HBr gas (as given by Beach, 1985); Rh 3d5/2 at 307.2 eV from the Fermi level in rhodium (as given by the X-Ray Data Booklet).", "known_errors": "Our lab check was on faces of metals, clean and with atoms or small molecules. r²SCAN missed 19 measured shifts of the substrate's own top atoms by 0.07 eV on average, or 20% of their mean size (RPBE by 0.06 eV and PBEsol by 0.06 eV), and by 0.1 at most, and had the right sign in 15 of the 15 of 0.2 eV or more. It missed 34 binding energies by 0.20 eV on average, or 0.05% (RPBE by 0.26 eV and PBEsol by 0.27 eV), and by 0.7 at most. In a change of those from one species or surface to another it missed by 0.29 eV, or 23% of the changes' mean size. That met our own marks. On the molecules by which we chose the PAW files, r²SCAN's shifts differed on average from those of all-electron PySCF, whose whole core relaxes, by 0.08 eV for Br (3%; 4 molecules; 0.01 eV in the final-state part alone). No all-electron calculation has tested the frozen core of Rh. In tests on Al, Cu or Ru, a line moved by 0.02 eV on average and 0.07 at most with the holes twice as far apart, at the same coverage (6 holes, in PBEsol); by 0.01 eV on average and 0.02 at most with a finer k-mesh (6 holes, in PBEsol); by 0.04 eV on average and 0.14 at most with a cutoff of 600 eV and exact projectors (6 holes, in r²SCAN). At the top of a tall species the holes' distance moved one by 0.11 eV. No thicker slab of a metal was tested. No shift of a surface species from a free molecule was checked against measurements, and such a one also has the error of the face's vacuum level. The lines are for this coverage, and include the field of the species in the other cells. In three PBEsol tests outside metals, a quarter of the coverage moved a line by 0.14 to 0.37 eV, or 14 to 27% of the species' change to the vacuum level. A line also depends on its structure: bonds 0.02 Å shorter moved one molecule's Hf 4f by 0.22 eV.", "substrate": {"about": "Its own lines are of a hole in a supercell of 64 atoms of the bulk crystal, at the slab's calculated lattice. The scales' crystals have lattices of their own, so even a pure metal's line can differ a little from the one that sets its scale.", "binding_energy_eV": {"Rh 3d5/2": {"r²SCAN": 307.22, "RPBE": 307.22, "PBEsol": 307.22}}, "clean_face's_work_function_eV": {"r²SCAN": 5.14, "RPBE": 4.97, "PBEsol": 5.29}, "work_function_with_the_species_in_r²SCAN_eV": 5.02}, "lines": [{"line": "Br 3d5/2", "atom": "Br1", "which_is": "Br, bonded to 3 Rh of the surface", "atoms_like_it_with_itself": 1, "bond_lengths_ang": {"surface Rh": [2.53, 2.54, 2.54]}, "height_over_the_clean_face's_outermost_heavy_atom_ang": 2.0, "binding_energy_eV": {"r²SCAN": 69.09, "RPBE": 69.2, "PBEsol": 69.2}, "shifts": [{"from": "free HBr's Br bonded to H", "eV": {"r²SCAN": -3.14, "RPBE": -3.19, "PBEsol": -2.87}, "initial-state_part_in_r²SCAN_eV": 1.09, "final-state_part_in_r²SCAN_eV": -4.23}], "in_r²SCAN": {"bader_charge_without_and_with_the_hole_e": [-0.27, 0.07], "species'_gain_of_bader_electrons_with_the_hole": 0.66, "correction_for_the_hole's_images_already_included_eV": -0.01}}, {"line": "Rh 3d5/2", "atom": "Rh2", "which_is": "surface Rh bonded to 9 Rh, and to Br of the species", "atoms_like_it_with_itself": 3, "bond_lengths_ang": {"Rh": "2.62 to 2.77", "species Br": [2.53]}, "height_over_the_clean_face's_outermost_heavy_atom_ang": 0.0, "binding_energy_eV": {"r²SCAN": 306.87, "RPBE": 306.87, "PBEsol": 306.88}, "shifts": [{"from": "the substrate's own line", "eV": {"r²SCAN": -0.35, "RPBE": -0.35, "PBEsol": -0.34}, "initial-state_part_in_r²SCAN_eV": -0.41, "final-state_part_in_r²SCAN_eV": 0.06}], "in_r²SCAN": {"bader_charge_without_and_with_the_hole_e": [0.03, -0.09], "correction_for_the_hole's_images_already_included_eV": 0.0}}], "agreement_of_the_functionals": {"shifts_whose_sign_they_agree_on": 2, "shifts_whose_sign_they_disagree_on": 0, "their_mean_span": "0.17 eV, or 10% of the shifts' mean size"}, "clean_face's_top_atoms'_binding_energies_in_r²SCAN_eV": ["Rh bonded to 9 Rh, 0.0 Å deep: 306.79", "Rh bonded to 12 Rh, 2.2 Å deep: 307.41"], "structure": {"about": "In Å, with z along the outward normal. The atoms with lines are numbered, and the rest of the species and the slab's nearest atoms follow.", "cell_ang": [[10.714, 0.0, 0.0], [-5.357, 9.279, 0.0], [0.0, 0.0, 19.0]], "atoms": ["Br1 0.00 0.00 0.00", "Rh2 -1.38 0.79 -1.97", "Rh 0.01 -1.60 -1.97", "Rh 1.39 0.79 -1.97", "Rh -2.65 1.53 -4.14", "Rh -2.68 3.10 -2.01", "Rh -4.02 0.77 -2.01", "Rh -1.32 -0.78 -4.16", "Rh 0.01 1.54 -4.16", "Rh 0.01 3.12 -2.01", "Rh -2.70 -1.57 -2.01"]}, "run_times": ["the ground state of a slab in VASP, in PBEsol and then RPBE and then r²SCAN (65 atoms): 1,835 s on 16 vCPUs (AMD EPYC).", "a core hole of a slab in VASP, in PBEsol and then RPBE and then r²SCAN, 2 runs (65 atoms): 1,515 to 1,959 s each on 16 vCPUs (AMD EPYC, Intel Xeon)."]}